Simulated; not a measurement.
{"formula": "KFeO2", "space_group": "Pbca", "property": "relaxed structure and ground state", "method": {"name": "vdW-DF-cx", "program": "VASP 6.6.1", "in_general": "The crystal is relaxed with density functional theory in VASP, a plane-wave PAW code, using vdW-DF-cx, a nonlocal van der Waals functional, with spin. DFT starts from a learned potential's guess (PET-MAD or PET-OMat) where that lies near the starting structure, and from the starting structure too where the guess goes far. A few collinear magnetic orders are tried wherever a moment survives, and the relaxation keeps the starting symmetry unless such an order lowers it. All this is at 0 K, for perfectly ordered crystals, without zero-point energy, spin–orbit coupling or a Hubbard U. VASP gives the energies, forces and stresses, and our own optimiser moves the atoms and the cell, with the stress corrected for the finite cutoff.", "caveats": ["This functional's exchange is a GGA's, which makes a magnetic insulator's gap far too narrow, or closes it. In our test rev-vdW-DF2 gave NiCl₂ 1.0 eV, where HSE06 gave 4.2."]}, "notes": ["This functional's exchange is a GGA's, which makes a magnetic insulator's gap far too narrow, or closes it. In our test rev-vdW-DF2 gave NiCl₂ 1.0 eV, where HSE06 gave 4.2."], "values": {"volume_Å3_per_atom": 15.2, "density_g_per_cm3": 3.47, "formation_energy_eV_per_atom": -1.6, "band_gap_eV": 1.67, "least_direct_gap_eV": 1.67, "magnetic_order": "antiferromagnetic", "net_spin_moment_μB_per_formula_unit": 0.0, "largest_atomic_spin_moment_μB": 3.15}, "structure": {"cell": {"a": 5.52, "b": 11.102, "c": 15.869}, "sites": [["K", "8c", 0.1952, 0.2342, 0.1836], ["K", "8c", 0.2431, 0.0171, 0.5614], ["Fe", "8c", 0.2139, 0.2364, 0.4351], ["Fe", "8c", 0.2619, 0.5081, 0.8106], ["O", "8c", 0.0585, 0.5233, 0.215], ["O", "8c", 0.0808, 0.7008, 0.016], ["O", "8c", 0.1512, 0.5925, 0.3985], ["O", "8c", 0.1801, 0.1656, 0.8423]], "relaxed_in": "vdW-DF-cx", "starting_structure": "a measured one from the Crystallography Open Database", "before_relaxation": {"space_group": "Pbca", "cell": {"a": 5.577, "b": 11.227, "c": 15.89}, "sites": [["K", "8c", 0.184, 0.238, 0.18], ["K", "8c", 0.242, 0.008, 0.572], ["Fe", "8c", 0.215, 0.237, 0.435], ["Fe", "8c", 0.243, 0.506, 0.817], ["O", "8c", 0.068, 0.519, 0.216], ["O", "8c", 0.091, 0.711, 0.017], ["O", "8c", 0.157, 0.584, 0.404], ["O", "8c", 0.218, 0.169, 0.839]]}}, "measured": ["Measured at an unlisted temperature: a = 5.577 Å, b = 11.227 Å and c = 15.890 Å (Tomkowicz and Szytuła, Journal of Physics and Chemistry of Solids 38, 1117, 1977; COD 1530885). The relaxed volume is 2.2% smaller. In the measured cell, the relaxed fractional coordinates put every atom within 0.23 Å of its measured place. One K atom's 2 nearest K in the measured crystal lie at a mean of 3.31 Å, and in the relaxed one the same atoms lie at a mean of 3.40 Å. Either the calculation or the measurement may be at fault, since published coordinates are often much less sure than the cell."], "notes_on_the_results": {"notes": ["Relaxed KFeO₂: space group Pbca, 64 atoms in the primitive cell, 15.20 Å³ per atom, 3.47 g/cm³", "Neighbours: K1 has 8 O at 2.75 to 3.33 Å and 1 Fe at 3.26 Å [1 more O at 3.59 Å]. K2 has 7 O at 2.64 to 3.36 Å and 1 Fe at 3.16 Å [1 more O at 3.54 Å]. Fe1 and Fe2 have 4 O at 1.84 to 1.86 Å [FeO₄ tetrahedron, angles 107 to 114°]. O1 has 2 Fe at 1.85 Å (131° apart) and 4 K (2 at 2.68 to 2.75 and 2 at 3.17 to 3.33 Å). O2 and O3 have 2 Fe at 1.84 to 1.86 Å (131 to 139° apart) and 3 K at 2.64 to 2.98 Å. O4 has 2 Fe at 1.84 and 1.85 Å (139° apart) and 4 K at 2.75 to 3.30 Å. The shortest K–K distance is 3.34 Å and Fe–Fe 3.36 Å.", "DFT ends in this structure both from the starting structure and from a learned potential's guess.", "Formation energy: −1.600 eV per atom, from bcc K (space group Im-3m), ferromagnetic bcc Fe (space group Im-3m) and O₂ molecules.", "Magnetism: antiferromagnetic, with no net moment. Spins are opposed in all of the Fe2–Fe2 pairs at 3.36 Å and in all of the Fe1–Fe2 pairs at 3.37 Å. The spins form alternating (001) layers, 2.1 Å apart. The moments within atomic spheres, whose radii are about 0.4 of each atom's shortest bond and so grow with it, are Fe1 ±3.15, Fe2 ±3.15 μB. A doubled cell would be over our limit of 80 atoms, so spins that are one cell apart were parallel in every start.", "This is the lowest state found from eight collinear starts. On the structure relaxed from parallel spins, rougher runs with fewer k-points give the states these energies in meV per Fe, by the share of pairs that are opposed: this order (all of Fe2–Fe2 at 3.40 Å, all of Fe1–Fe2 at 3.40 Å, all at 3.48 Å and all of Fe1–Fe1 at 3.50 Å), −595; all of Fe2–Fe2 at 3.40 Å, none of Fe1–Fe2 at 3.40 Å, all at 3.48 Å and all of Fe1–Fe1 at 3.50 Å, −469; all of Fe2–Fe2 at 3.40 Å, all of Fe1–Fe2 at 3.40 Å, none at 3.48 Å and all of Fe1–Fe1 at 3.50 Å, −466; parallel, 0. With each relaxed and with the full k-points, this state lies 662 meV per Fe below parallel spins. The list leaves out further states, from −459 up.", "Band gap (vdW-DF-cx): 1.67 eV, direct, at a point near k = (0.36, 0.5, 0.35). The valence bands are as high at the zone-boundary point k = (0.5, 0, 0), to within 0.01 eV. Here k is in the reciprocal axes of the conventional cell."]}, "run_times": {"this_calculation": ["The learned potential PET-OMat, first guess at the structure, which DFT may not use (64 atoms): 15 s on 4 vCPUs (AMD EPYC).", "VASP, vdW-DF-cx single point, 14 runs (64 atoms): from 9.7 min (6 k-points, spin-polarised, light settings) to 55 min (30 k-points, spin-polarised) on 32 vCPUs, summing to 6.1 h.", "The learned potential PET-OMat, finite-difference Hessian to precondition DFT's relaxation, 3 runs (64 atoms): 18 to 20 s each on 4 vCPUs (AMD EPYC), summing to 56 s.", "VASP, vdW-DF-cx relaxation, 3 runs (64 atoms, spin-polarised): from 2.0 h (6 k-points, 8 steps) to 5.0 h (8 k-points, 15 steps) on 32 vCPUs, summing to 10 h.", "VASP, vdW-DF-cx single point with band energies (64 atoms, 30 k-points, bands at 88 k-points, spin-polarised): 7.8 h on 32 vCPUs (AMD EPYC).", "Together these used 776 vCPU-hours."]}}